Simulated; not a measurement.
{"formula": "C4H10Cu2I2N2", "space_group": "C2/c", "property": "band gap", "method": {"name": "HSE06, without phonons or spin–orbit coupling, but for the values that name the coupling", "program": "dft", "known_error": "In our tests on 80 compounds of Cu or Ag, HSE06 missed the measured gap by 0.35 eV on average, and was usually too narrow."}, "notes": ["The change that spin–orbit coupling makes to the gap is from HSE06 made self-consistent with it.", "Coordinates of k are in the reciprocal axes of the conventional cell.", "The remaining notes are on the crystal's structure and ground state.", "r²SCAN binds monovalent Cu in halides too weakly against divalent Cu and the metal, by 0.3 to 0.5 eV for each Cu atom in our tests against measurement. So it makes the real CuCl, CuBr and CuI unstable, and halides with less Cu too stable."], "caution": "The crystal's structure or ground state is in some doubt; see the notes after the results.", "values": {"band_gap_eV": 3.8, "gap_type": "indirect", "valence_top_at": "zone-boundary point k = (0, 1, 0)", "conduction_bottom_at": "Γ", "least_direct_gap_eV": 3.83, "least_direct_gap_at": "Γ", "band_gap_with_spin_orbit_eV": 3.73, "least_direct_gap_with_spin_orbit_eV": 3.8}, "structure": {"cell": {"a": 8.979, "b": 15.137, "c": 6.935, "beta": 104.13}, "sites": [["N", "8f", 0.1661, 0.1661, 0.4924], ["H", "8f", -0.0224, 0.248, 0.4941], ["H", "8f", 0.1202, 0.3914, 0.5018], ["H", "8f", 0.1331, 0.2559, 0.7051], ["H", "8f", 0.1292, 0.3283, 0.291], ["H", "8f", 0.133, 0.1563, 0.3421], ["Cu", "8f", 0.078, 0.0588, 0.6179], ["C", "8f", 0.1029, 0.2507, 0.5426], ["C", "8f", 0.1646, 0.3303, 0.4535], ["I", "8f", 0.2192, 0.0786, 1.0023]], "relaxed_in": "r²SCAN+rVV10", "starting_structure": "a measured one from the Crystallography Open Database"}, "ground_state": {"method": "r²SCAN+rVV10", "program": "dft", "energy_above_hull_meV_per_atom": 152, "band_gap_eV": 2.52, "band_gap_with_spin_orbit_eV": 2.52, "magnetic_order": "none"}, "notes_on_the_results": {"notes": ["The remaining notes are on the crystal's structure and ground state.", "Its volume ends 6% smaller than in the measured structure from which it began."]}, "run_times": {"this_property": ["HSE06 single point with band energies (40 atoms, 24 k-points, bands at 3 k-points): 58 s on 16 vCPUs (AMD EPYC).", "HSE06 single point (40 atoms, 12 k-points): 20 s on 16 vCPUs (AMD EPYC).", "HSE06+SOC single point (40 atoms, 12 k-points): 2.1 min on 16 vCPUs (AMD EPYC).", "Together these used 55 vCPU-minutes."]}}